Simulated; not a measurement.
{"title": "Selective deposition: the packing of a layer of Hthd [2,2,6,6-tetramethyl-3,5-heptanedione (enol)] on amorphous SiO₂ with 4.1 OH per nm²", "series": [{"series": "Selective deposition: a layer of Hthd [2,2,6,6-tetramethyl-3,5-heptanedione (enol)] on each surface", "what_changes": "the surface"}, {"series": "Selective deposition: a layer of each inhibitor on amorphous SiO₂ with 4.1 OH per nm²", "what_changes": "the inhibitor"}], "layer": "a layer of C₁₁H₁₉O₂ from Hthd, held by O–Si bonds, in place of some of the face's OH", "equation": "Hthd + OH* → C₁₁H₁₉O₂* + H₂O", "notation": "A star marks what is bound to the surface.", "method": {"slab": "The slab was cut from a glass that the learned potential PET-MAD-S 1.6 quenched from the melt, and that r²SCAN+rVV10 relaxed to zero stress. Its lower part is held, and the cut bonds there are capped with H or OH. That potential chose which silanols to condense, and annealed the top, and r²SCAN+rVV10 then chose among several forms. For this record DFT relaxed all but the 34 held atoms of the slab's 101 (Si₂₉H₁₂O₆₀), in a periodic cell of 12.05 by 12.04 Å at 91° (1.45 nm²) that is 30 Å high.", "dft": "Plane-wave PAW DFT, with a cutoff of 540 eV (around which the plane waves fade out), the Γ point alone, Gaussian smearing of 0.01 eV and a dipole correction. Each gas is one molecule in a box, at the same cutoff. Structures were converged on r²SCAN+rVV10's own forces, nearly always to 0.04 eV/Å, and to 0.1 unless a doubt says otherwise, by our optimiser, in which a learned potential only chooses the next point. Each energy is then a single point with a search for lower electronic states, magnetic ones included. The values in HSE06-D3(BJ), optB88-vdW, rev-vdW-DF2 and ωB97M-V are such single points on r²SCAN+rVV10's structures, and not those methods' own minima or saddles.", "form": "Its form is the product of a first reaction on the clean face: condensation of its O–H with the face's O–H group.", "search": "Molecules were added one at a time, from 261 starts in all, which the potential PET-MAD (PET-MAD-S 1.6, learned from r²SCAN without spin), with D3(BJ) added, relaxed and ranked. In that search each took the lowest site that was left, and the earlier ones kept theirs, though DFT may have preferred other sites at each coverage. The best were also annealed from 450 K with a second learned potential. At each listed coverage DFT took a few steps from the best few of each search, and relaxed the lowest. A lower packing may exist.", "lower_forms": "In r²SCAN+rVV10, the search for a precursor's reactions on this layer found the cell with 1 molecule 0.05 eV lower, the cell with 2 molecules 0.32 eV lower and the layer with a hole 0.09 eV lower. DFT relaxed each such form, in which molecules or protons have moved. The energies below are the lowest forms', but the structures, their other properties and the run times are the first search's."}, "known_errors": ["This method's transition states missed our check against measurements: r²SCAN+rVV10 put 18 of 19, mostly of small molecules on silicon and metals, lower against the gas than experiments do, and was off by 0.38 eV on average (76% of their mean size, or 3.7 decades in a rate at 250 °C), and rev-vdW-DF2 by 0.30 eV (59%). A second check judged r²SCAN+rVV10's mean errors by pass marks that we fixed beforehand. Its measurements are mostly of small molecules, and its desorptions mostly of weakly bound ones, near 200 K. The 55 free-energy barriers to desorption from metals were 22% off, mostly too high, which passes, but is no better than guessing one value for all (rev-vdW-DF2 was 30% off, mostly too low, and misses). Without Au and Ag r²SCAN+rVV10's error is 32%, which would miss. The 31 on bare oxides and graphite were 18% off, which passes (rev-vdW-DF2 was 29% off, and misses). The 20 prefactors of desorption were 1.5 decades off, mostly too high, which only just passes, but is no better than guessing one value for all. The 16 free-energy barriers to a first reaction on metals were 26% off, mostly too low, which misses (rev-vdW-DF2 was 26% off, mostly too low, and misses). The 14 free-energy barriers to a layer's decomposition on metals were 51% off, mostly too high, which misses, and is no better than guessing one value for all (rev-vdW-DF2 was 50% off, and misses). The worst was four times too high, in a perfect layer that left its fragments no free site, and 3 more layers gave no value. The 10 chances that a precursor reacts at a collision were 4.2 decades off, too high in 8, which misses, and is no better than guessing one value for all (rev-vdW-DF2 was 4.0 decades off, too high in 8, and misses). About half of those references are our estimates from the dose that saturates a face, whereas the calculation is for its best site. The 12 chances that H₂ or CH₄ reacts at a collision with a metal were 1.6 decades off, too high in 12, which passes (rev-vdW-DF2 was 1.0 decades off, too high in 10, and passes). The 43 full layers' densities were 27% off, which misses. On metals the outcome was right for 42 of 43 molecules that react on heating, and 18 of 27 that leave whole, which misses. Another 5 of its slowest cases hadn't ended. No rate was checked for a precursor of Mo, Ru or Hf, on a native oxide, or for any precursor on a layer.", "Of 30 random early layers that were searched again, twice as hard and from another seed, 28 (nine on conductors) were compared in r²SCAN+rVV10, as the other two had since been given another form. The full layer's count changed in 10 (36%), by one molecule in seven and by two in three, so its density is rough. At the same coverage the mean energy of adding moved by 0.05 eV on average (4% of its mean size), either way. The first molecule's moved by over 0.1 eV in five, and by 0.69 eV (32%) at most.", "This is one patch of 1.5 nm² of one glass, whose sites differ from each other and from other patches'. It has strained small rings, and hollows about 5 Å deep.", "Every molecule takes one form, that of the first on the clean face, and counts only if it lies about as close to the face as that. Later reactions, such as further bonds to the face or cross-links, are left out, as are the barriers to adding each molecule. The cell holds a whole number of molecules, so the density comes in steps of 0.69 per nm². A real layer has disorder and gaps that so small a cell can't show.", "Energies are electronic ones, extrapolated to no smearing, with no zero-point, thermal or entropy terms and no spin–orbit coupling. They hold for this slab and coverage, and the slab's size wasn't varied for this case.", "These are calculated steps on ideal slabs, and no forecast of whether or where a film grows, even where the methods agree. A rule that we built on such steps called 22 of 50 published cases of selective deposition rightly (44%), where always saying “no selectivity” gets 25.", "The SiO₂ slab isn't in its lowest form. The values here count from the slab as it was prepared, unless they say otherwise."], "doubts": ["Some of these results are doubtful; see the notes after them."], "coverages": {"about": "An energy of adding is the equation's, for each molecule that was added since the row before, and is negative where that is favourable. Heights are those of each molecule's top atom above the clean face's four highest heavy atoms. The hidden share and the widest opening (a circle's diameter) are of the molecules' van der Waals spheres, seen from straight above. The spacing is the mean distance to the nearest molecule's foot. Charges are Bader's, for each molecule's largest fragment. All but the energies are r²SCAN+rVV10's.", "in_order": [{"molecules": 0, "per_nm2": 0.0, "protons_on_the_face": {"O–H": 6}, "dipole_e_Å": -0.49, "levels_from_the_vacuum_eV": {"highest_filled": -8.16, "lowest_empty": -1.93}}, {"molecules": 1, "per_nm2": 0.7, "energy_of_adding_eV": {"r²SCAN+rVV10": -0.32, "rev-vdW-DF2": -0.19, "optB88-vdW": -0.5, "HSE06-D3(BJ)": -0.35, "ωB97M-V": -0.47}, "bonds_to_the_face": {"O–Si": {"for_each_molecule": 2.0, "mean_Å": 1.83}}, "hydrogen_bonds": {"the face's O–H to its O": {"for_each_molecule": 1.0, "mean_Å": 1.91}}, "heights_Å": [4.4], "spacing_Å": 12.0, "hidden_share": 0.38, "widest_opening_Å": 6.5, "charge_e": -0.8, "protons_on_the_face": {"O–H": 5}, "dipole_e_Å": 0.41, "levels_from_the_vacuum_eV": {"highest_filled": -6.54, "lowest_empty": -2.77}}, {"molecules": 2, "per_nm2": 1.4, "is": "the full layer", "energy_of_adding": "In r²SCAN+rVV10 it's +0.21 eV between the first search's packings, and -0.06 between the lowest forms found. What lowered one of the two cells may lower the other too, so it probably lies between those.", "bonds_to_the_face": {"O–Si": {"for_each_molecule": 1.5, "mean_Å": 1.77}}, "hydrogen_bonds": {"the face's O–H to its O": {"for_each_molecule": 0.5, "mean_Å": 1.92}}, "heights_Å": [4.2, 5.6], "spacing_Å": 6.7, "hidden_share": 0.73, "widest_opening_Å": 3.4, "charge_e": -0.81, "protons_on_the_face": {"O–H": 4}, "dipole_e_Å": 0.52, "levels_from_the_vacuum_eV": {"highest_filled": -5.5, "lowest_empty": -2.46}}, {"molecules": 3, "per_nm2": 2.1, "is": "one more than the full layer", "energy_of_adding": "In r²SCAN+rVV10 it's +1.49 eV between the first search's packings, and +1.81 between the lowest forms found. What lowered one of the two cells may lower the other too, so it probably lies between those.", "bonds_to_the_face": {"O–Si": {"for_each_molecule": 1.0, "mean_Å": 1.62}}, "hydrogen_bonds": {"the face's O–H to its O": {"for_each_molecule": 0.7, "mean_Å": 1.9}}, "heights_Å": [4.2, 5.6, 6.4], "spacing_Å": 4.5, "hidden_share": 0.92, "widest_opening_Å": 1.5, "charge_e": -0.83, "protons_on_the_face": {"O–H": 3}, "dipole_e_Å": 0.2, "levels_from_the_vacuum_eV": {"highest_filled": -5.27, "lowest_empty": -2.26}}]}, "full_layer": {"criterion": "By our own criterion the layer is full once further molecules would each gain over 0.6 eV less than the first, on average. That includes 0.1 eV, as its first molecule lies deeper than in the separate calculation on the clean face. The rest is the least limit that we use.", "molecules": 2, "per_nm2": 1.4, "count_by_each_method_among_the_listed_coverages": {"r²SCAN+rVV10": 2, "rev-vdW-DF2": 2, "optB88-vdW": 2, "HSE06-D3(BJ)": 2, "ωB97M-V": 2}}, "values": [{"quantity": "the energy of adding the first molecule", "eV": {"r²SCAN+rVV10": -0.32, "rev-vdW-DF2": -0.19, "optB88-vdW": -0.5, "HSE06-D3(BJ)": -0.35, "ωB97M-V": -0.47}, "agreement": "The slab's 5 methods with dispersion agree on the sign, and span 0.31 eV, or 97% of r²SCAN+rVV10's value."}, {"quantity": "the mean energy of adding a molecule, up to the full layer", "eV": {"r²SCAN+rVV10": -0.19, "rev-vdW-DF2": -0.09, "optB88-vdW": -0.45, "HSE06-D3(BJ)": -0.24, "ωB97M-V": -0.37}, "agreement": "The slab's 5 methods with dispersion agree on the sign, and span 0.36 eV, or 189% of r²SCAN+rVV10's value."}], "structure": {"about": "The full layer as r²SCAN+rVV10 relaxed it, in Å, without the hydrogens on carbon. The vacuum lies along +z.", "cell_in_the_plane": [[12.05, 0.0], [-0.18, 12.04]], "molecules": ["C 4.64 7.51 16.21; C 5.02 6.03 16.30; C 4.71 5.34 14.96; C 4.20 5.35 17.40; C 6.50 5.97 16.56; O 7.21 6.50 15.55; C 7.06 5.50 17.71; C 8.47 5.52 18.06; O 9.33 6.06 17.37; C 8.88 4.78 19.35; C 8.65 3.28 19.12; C 8.05 5.26 20.55; C 10.36 5.03 19.63", "C 14.07 2.06 15.63; C 13.43 1.45 16.89; C 12.94 2.58 17.81; C 14.46 0.60 17.62; C 12.19 0.66 16.51; O 11.41 1.28 15.66; C 11.84 -0.54 17.09; C 10.52 -1.02 16.99; O 9.71 -0.54 16.14; C 9.98 -1.99 18.02; C 9.59 -1.12 19.24; C 11.03 -3.02 18.44; C 8.73 -2.71 17.51"], "atoms_of_the_face_that_they_are_bonded_to": "Si 10.18 0.64 14.65; Si 8.45 5.95 14.64"}, "notes_on_the_results": {"doubts": ["At 200 °C, with the inhibitor at 100 Pa and what it gives off at 0.1 Pa, this layer's free energy is up to 0.2 eV a cell above that of a layer of 1 molecule, by r²SCAN+rVV10 and a lone molecule's thermal terms. So it would fill only with more of the inhibitor, or less of that gas."]}, "run_times": ["search for a layer's packing with the learned potential PET-MAD and D3(BJ), 3 runs (133 to 197 atoms): 440 to 583 s each on 32 vCPUs (AMD EPYC, Intel Xeon).", "r²SCAN+rVV10 relaxation, with the learned potential PET-MAD choosing the steps, 3 runs (101 to 131 atoms): 21 to 77 s each on 16 vCPUs (AMD EPYC, Intel Xeon).", "r²SCAN+rVV10 single point, with a search for lower electronic states, 6 runs (101 to 191 atoms): 65 to 282 s each on 16 vCPUs (AMD EPYC, Intel Xeon).", "anneals by molecular dynamics, and relaxations with a learned potential, and not DFT, 3 runs (131 to 191 atoms): 118 to 157 s each on one shared H100.", "r²SCAN+rVV10 start of a relaxation, with the learned potential PET-MAD choosing the steps, 15 runs (131 to 191 atoms): 37 to 80 s each on 16 vCPUs (AMD EPYC, Intel Xeon).", "r²SCAN+rVV10 relaxation of a molecule in the DFT code, with the learned potential PET-MAD choosing the steps (33 atoms): 61 s on 16 vCPUs (Intel Xeon).", "r²SCAN+rVV10 single point of a molecule in the DFT code, with a search for lower electronic states (33 atoms): 50 s on 16 vCPUs (AMD EPYC).", "r²SCAN+rVV10 relaxation of a molecule in the DFT code, with the learned potential PET-MAD choosing the steps (3 atoms): 46 s on 8 vCPUs (Intel Xeon).", "r²SCAN+rVV10 single point of a molecule in the DFT code, with a search for lower electronic states (3 atoms): 18 s on 8 vCPUs (AMD EPYC).", "search for a layer's weakest molecule with the learned potential PET-MAD and D3(BJ) (165 atoms): 42 s on 16 vCPUs (Intel Xeon).", "rev-vdW-DF2 single point, with a search for lower electronic states, 5 runs (101 to 191 atoms): 34 to 82 s each on 16 vCPUs (AMD EPYC, Intel Xeon).", "optB88-vdW single point, with a search for lower electronic states, 5 runs (101 to 191 atoms): 53 to 152 s each on 16 vCPUs (AMD EPYC, Intel Xeon).", "HSE06-D3(BJ) single point, with a search for lower electronic states (101 atoms): 19 s on one H200.", "ωB97M-V single point, with a search for lower electronic states (101 atoms): 29 s on one H200.", "HSE06-D3(BJ) single point, with a search for lower electronic states, 4 runs (131 to 191 atoms): 16 to 18 s each on one H100.", "ωB97M-V single point, with a search for lower electronic states, 4 runs (131 to 191 atoms): 36 to 40 s each on one H100.", "rev-vdW-DF2 single point of a molecule in the DFT code, with a search for lower electronic states (33 atoms): 84 s on 16 vCPUs (Intel Xeon).", "optB88-vdW single point of a molecule in the DFT code, with a search for lower electronic states (33 atoms): 25 s on 16 vCPUs (AMD EPYC).", "HSE06-D3(BJ) single point of a molecule in the DFT code, with a search for lower electronic states (33 atoms): 12 s on one H100.", "ωB97M-V single point of a molecule in the DFT code, with a search for lower electronic states (33 atoms): 19 s on one H100.", "rev-vdW-DF2 single point of a molecule in the DFT code, with a search for lower electronic states (3 atoms): 51 s on 8 vCPUs (Intel Xeon).", "optB88-vdW single point of a molecule in the DFT code, with a search for lower electronic states (3 atoms): 48 s on 8 vCPUs (Intel Xeon).", "HSE06-D3(BJ) single point of a molecule in the DFT code, with a search for lower electronic states (3 atoms): 16 s on 8 vCPUs (Intel Xeon).", "ωB97M-V single point of a molecule in the DFT code, with a search for lower electronic states (3 atoms): 133 s on 8 vCPUs (Intel Xeon)."]}